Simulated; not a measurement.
{"formula": "Tl3BiO3", "space_group": "P2_1/m", "property": "spin–orbit splittings at the band edges", "method": {"name": "r²SCAN with spin–orbit coupling", "program": "dft", "known_error": "In our tests on 11 semiconductors with no atom heavier than tellurium, r²SCAN's split-off energies were typically 5% under the measured ones (in Carrier and Wei, arXiv:cond-mat/0403409), while its gaps are usually too narrow, and its spin splittings have had only one test against measurement (Sakano et al., arXiv:1205.3005)."}, "notes": ["The bands, and so the gap, were made self-consistent with spin–orbit coupling, with no atom moved.", "The crystal has an inversion, which with time reversal keeps every level twofold, so no band's spins are split.", "Coordinates of k are in the reciprocal axes of the conventional cell.", "The remaining notes are on the crystal's structure and ground state.", "The gap in r²SCAN+rVV10 is typically 20 to 30% too narrow, by our tests."], "values": {"r²SCAN_gap_without_the_coupling_eV": 1.27, "r²SCAN_gap_with_the_coupling_eV": 1.19, "valence_top_at": "near k = (0.5, 0.06, −0.5)", "conduction_bottom_at": "near k = (0, 0.47, 0)", "valence_spin_splitting_meV": 0, "valence_spin_splitting_coefficient_α_eV_Å": 0, "conduction_spin_splitting_meV": 0, "conduction_spin_splitting_coefficient_α_eV_Å": 0}, "structure": {"cell": {"a": 8.473, "b": 3.55, "c": 9.782, "beta": 92.02}, "sites": [["Tl", "2e", 0.0752, 0.25, 0.3459], ["Tl", "2e", 0.5883, 0.25, 0.8539], ["Tl", "2e", 0.6635, 0.25, 0.3828], ["Bi", "2e", 0.1689, 0.25, 0.9127], ["O", "2e", 0.1448, 0.25, 0.6924], ["O", "2e", 0.6091, 0.25, 0.1232], ["O", "2e", 0.9883, 0.25, 0.1118]], "relaxed_in": "r²SCAN+rVV10", "starting_structure": "a guess, made by putting other elements into another crystal's structure, and relaxing or resizing it with learned potentials"}, "ground_state": {"method": "r²SCAN+rVV10", "program": "dft", "energy_above_hull_meV_per_atom": 16, "magnetic_order": "none"}, "notes_on_the_results": {"notes": ["Without the coupling, neither edge is a threefold level that lies clear of the other bands, so no split-off energy is given."]}, "run_times": {"this_property": ["r²SCAN single point (14 atoms, 40 k-points): 34 s on 4 vCPUs (Intel Xeon).", "r²SCAN single point (14 atoms, 140 k-points): 12 s on 16 vCPUs (Intel Xeon).", "r²SCAN single point with band energies, 2 runs (14 atoms, 40 k-points): 6 s (bands at 55 k-points) and 7 s (bands at 84 k-points) on 16 vCPUs (AMD EPYC).", "r²SCAN single point with band energies, 2 runs (14 atoms, 40 k-points): 26 s (bands at 9 k-points) and 27 s (bands at 24 k-points) on 4 vCPUs (Intel Xeon).", "r²SCAN+SOC single point with band energies (14 atoms, 40 k-points, with a search for the band edges over many further k-points): 9 s on 16 vCPUs (AMD EPYC).", "Together these used 15 vCPU-minutes."]}}